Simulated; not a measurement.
{"formula": "CaCoTeO5", "space_group": "C2/c", "property": "band gap and magnetic moments under pressure", "method": {"name": "r²SCAN+U (U = 2.3 eV on Co), from cells of slightly less and more volume with the shape and atoms relaxed, at 0 K", "program": "dft", "known_error": "In our tests of r²SCAN on nine mostly stiff crystals without moments, the gap's dE/d ln V was on average 1.0 eV from the measured one and its dE/dP 7 meV per GPa, though a soft crystal's error per GPa can be many times that, and those tests say nothing of a magnet's slopes."}, "notes": ["The slopes leave out spin–orbit coupling, which can change them.", "The remaining notes are on the crystal's structure and ground state.", "In our tests on oxides, the gap in r²SCAN with a U missed measured ones by 0.5 eV on average, and was about as often too wide as too narrow.", "r²SCAN+U can choose the wrong magnetic order, or give one to a crystal that really has none."], "caution": "Some of these results are doubtful; see the notes after them.", "values": {"gap_slope_with_pressure_meV_per_GPa": null, "gap_slope_with_log_volume_eV": null, "least_direct_gap_slope_with_log_volume_eV": null, "log_moment_slope_with_log_volume": 0.02, "hydrostatic_bulk_modulus_GPa": 63.5}, "structure": {"cell": {"a": 6.667, "b": 9.292, "c": 7.41, "beta": 114.43}, "sites": [["Ca", "4e", 0, 0.33, 0.25], ["Co", "4e", 0, 0.6884, 0.25], ["Te", "4a", 0, 0, 0], ["O", "4e", 0, 0.0708, 0.25], ["O", "8f", 0.097, 0.193, 0.5868], ["O", "8f", 0.198, 0.4559, 0.9195]], "relaxed_in": "r²SCAN+U (U = 2.3 eV on Co)", "starting_structure": "a calculated one from the Alexandria database"}, "ground_state": {"method": "r²SCAN+U", "program": "dft", "energy_above_hull_meV_per_atom": 16, "band_gap_eV": 1.9, "band_gap_with_spin_orbit_eV": 1.91, "magnetic_order": "antiferromagnetic"}, "notes_on_the_results": {"notes": ["With 2% less and more volume (steps of 0.02 in ln V), and the shape and atoms relaxed, in the same magnetic order, the pressure changes by +1.32 and −1.21 GPa, which is a bulk modulus of 63.5 GPa. Each 1% of volume changes a by 0.96%, b by 0.06% and c by 0.45%, and the angles too.", "The r²SCAN+U gap changes by +25 meV when squeezed and by −15 meV when stretched. Those make no single slope. The squeezed side alone gives a dE/d ln V of −1.25 eV and the stretched side −0.74, and neither counts as a result.", "The least direct gap changes by +18 meV when squeezed and by 0 meV when stretched. Those make no single slope. The squeezed side alone gives a dE/d ln V of −0.89 eV and the stretched side −0.02, and neither counts as a result.", "The integral of the spin density's size, which is 0.37 μB per atom, changes by −0.03% when squeezed and by +0.06% when stretched, so d ln m/d ln V is 0.02.", "Its elastic constants didn't settle whether the structure is mechanically stable, and these results are for it with its symmetry kept."]}, "run_times": {"this_property": ["r²SCAN+U relaxation in a fixed cell, 9 runs (32 atoms, 90 k-points, spin-polarised): from 42 s (4 steps) to 84 s (5 steps) on 16 vCPUs (AMD EPYC), summing to 10 min.", "r²SCAN+U single point with band energies, 3 runs (32 atoms, 90 k-points, bands at 36 k-points, spin-polarised): 42 to 50 s each on 16 vCPUs (AMD EPYC), summing to 2.3 min.", "Together these used 3.3 vCPU-hours."]}}